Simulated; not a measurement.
{"formula": "Sc11Pd4Au9", "space_group": "Cmmm", "property": "relaxed structure and formation energy", "method": {"name": "r²SCAN", "program": "our DFT code", "known_error": "On alloys and other crystals with few anions or none in our tests, it missed measured formation enthalpies by 0.05 eV per atom and volumes by 1.5% on average. Its competing phases and elements may have used any of our builds. Put on one zero, their energies agreed within 0.13 meV per atom in nine of ten, but about one magnetic run in fifty ended in another state."}, "notes": ["A learned potential took the relaxation's first steps, and DFT finished it. No distortion of lower symmetry was looked for, except any that an order of spins or orbitals brings, so the crystal may be unstable against one.", "The values with spin–orbit coupling rest on a further run, with no atom moved. All the others leave it out. In our tests on six compounds, our DFT code and VASP differed by 0.01 eV per atom on average in the coupling's effect on the formation energy.", "The hull is built from a list of measured and predicted phases of these elements, in the same method. Most of those were relaxed by a learned potential and then loosely by DFT, which in a few left the potential's cell as it was.", "In our tests the cohesive energies of 22 transition metals missed by 0.4 eV per atom on average, and a compound carries its elements' errors in proportion.", "The states at the Fermi level are averaged over about 0.1 eV.", "A label such as Sc1 counts that element's sites, in the structure's order.", "The formation energy is relative to hcp Sc (ferromagnetic in r²SCAN, unlike the real metal; the moments lower that metal by about 40 meV per Sc atom), fcc Pd (ferromagnetic in r²SCAN, unlike the real metal; the moments lower that metal by about 10 meV per Pd atom) and fcc Au.", "Our list of phases has no other structure of this formula, so none was compared."], "values": {"formation_energy_eV_per_atom": -0.857, "energy_above_hull_meV_per_atom": 23, "cohesive_energy_eV_per_atom": 4.67, "band_gap_eV": 0.0, "states_at_fermi_level_per_eV_per_atom": 0.61, "unenhanced_sommerfeld_coefficient_mJ_per_K2_per_mol_of_atoms": 1.45, "density_g_per_cm3": 9.92, "volume_Å3_per_atom": 18.77, "magnetic_order": "none", "formation_energy_with_spin_orbit_eV_per_atom": -0.879, "band_gap_with_spin_orbit_eV": 0.0, "states_at_fermi_level_with_spin_orbit_per_eV_per_atom": 0.62, "dimensions_of_bonding": 3, "is_polar": false, "nearest_neighbours_Å": {"Sc–Pd": 2.71, "Pd–Au": 2.8, "Sc–Au": 2.87}, "neighbours": {"Sc1": "8 Au at 2.87 Å and 6 Sc (2 at 3.31, 2 at 3.48 and 2 at 3.56 Å)", "Sc2": "4 Pd at 2.72 Å, 4 Au at 2.97 Å and 5 Sc (2 at 3.31, 2 at 3.47 and 1 at 3.56 Å)", "Sc3": "8 Au (4 at 2.89 and 4 at 3.01 Å) and 5 Sc (2 at 3.26, 2 at 3.31 and 1 at 3.48 Å)", "Sc4": "4 Pd at 2.80 Å, 6 Au (4 at 3.02 and 2 at 3.13 Å) and 4 Sc (2 at 3.31 and 2 at 3.63 Å)", "Sc5": "2 Pd at 2.71 Å, 6 Au (2 at 2.91, 2 at 2.92 and 2 at 3.06 Å) and 6 Sc at 3.12 to 3.63 Å", "Pd": "6 Sc (2 at 2.71, 2 at 2.72 and 2 at 2.80 Å) and 3 Au (1 at 2.80, 1 at 2.92 and 1 at 3.00 Å)", "Au1": "4 Pd at 2.80 Å, 4 Sc at 3.13 Å and 2 Au at 3.31 Å", "Au2": "8 Sc at 2.89 to 3.06 Å, 1 Pd at 2.92 Å and 3 Au (1 at 2.97 and 2 at 3.31 Å)", "Au3": "8 Sc at 2.87 to 3.01 Å, 1 Pd at 3.00 Å and 4 Au (1 at 3.25, 2 at 3.31 and 1 at 3.40 Å)"}, "shortest_distances_of_other_pairs_Å": {"Pd–Pd": 3.31}, "lowest_mixture_of_other_formulas": [{"formula": "ScAu", "space_group": "Cmcm", "share_of_atoms": 0.417, "formation_energy_eV_per_atom": -0.86, "structure_is_by_analogy": true}, {"formula": "ScPd", "space_group": "Pm-3m", "share_of_atoms": 0.333, "formation_energy_eV_per_atom": -0.908, "structure_is_from": "the Materials Project"}, {"formula": "ScAu2", "space_group": "I4/mmm", "share_of_atoms": 0.25, "formation_energy_eV_per_atom": -0.874, "structure_is_from": "the Materials Project"}], "energy_above_that_mixture_meV_per_atom": 23}, "structure": {"cell": {"a": 13.601, "b": 20.026, "c": 3.308}, "sites": [["Sc", "2a", 0, 0, 0], ["Sc", "4g", 0.2616, 0, 0], ["Sc", "4i", 0, 0.1736, 0], ["Sc", "4i", 0, 0.3675, 0], ["Sc", "8p", 0.2398, 0.1724, 0], ["Pd", "8q", 0.1552, 0.4078, 0.5], ["Au", "2c", 0.5, 0, 0.5], ["Au", "8q", 0.1092, 0.2656, 0.5], ["Au", "8q", 0.1249, 0.0811, 0.5]], "relaxed_in": "r²SCAN", "before_relaxation": {"source": "a calculated one from the Alexandria database", "space_group": "Cmmm", "cell": {"a": 13.557, "b": 20.183, "c": 3.362}, "sites": [["Sc", "2a", 0, 0, 0], ["Sc", "4g", 0.2664, 0, 0], ["Sc", "4i", 0, 0.1722, 0], ["Sc", "4i", 0, 0.3652, 0], ["Sc", "8p", 0.2398, 0.1725, 0], ["Pd", "8q", 0.1544, 0.4061, 0.5], ["Au", "2c", 0.5, 0, 0.5], ["Au", "8q", 0.1112, 0.2633, 0.5], ["Au", "8q", 0.1246, 0.081, 0.5]]}}, "notes_on_the_results": {"notes": ["The ScAu in the mixture lies 5 meV per atom below a measured form, which is in space group Pm-3m (COD 1510291).", "No lower state came from starting with parallel or opposed spins."]}, "run_times": {"relaxation_and_ground_state": ["The learned potential PET-MAD, first guess at the structure, which DFT may not use (24 atoms): 14 s on 4 vCPUs (AMD EPYC).", "Our DFT code, r²SCAN single point (24 atoms, 24 k-points, spin-polarised): 54 s on 4 vCPUs (Intel Xeon).", "Our DFT code, r²SCAN single point, 16 runs: from 15 s (24 atoms, 96 k-points, light settings) to 87 s (48 atoms, 48 k-points, spin-polarised, light settings) on 16 vCPUs (Intel Xeon), summing to 9.4 min.", "Our DFT code, r²SCAN relaxation, 2 runs (24 atoms): 29 s (192 k-points, 4 steps) and 72 s (99 k-points, 6 steps) on 16 vCPUs (Intel Xeon).", "Our DFT code, r²SCAN single point with band energies (24 atoms, 108 k-points, bands at 120 k-points): 1.7 min on 16 vCPUs (Intel Xeon).", "Our DFT code, r²SCAN single point with density of states (24 atoms, 81 k-points, 648-point k-mesh for the density of states): 43 s on 16 vCPUs (Intel Xeon).", "Our DFT code, r²SCAN+SOC single point with density of states (24 atoms, 81 k-points, 648-point k-mesh for the density of states): 3.4 min on 16 vCPUs (Intel Xeon).", "Together these used 4.6 vCPU-hours."]}}